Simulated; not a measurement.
{"formula": "C7H24NNaO5S2", "space_group": "P-1", "property": "Bader charges", "method": {"name": "r²SCAN+rVV10, with Bader's analysis of the density", "program": "our DFT code", "known_error": "In our tests on over 100 crystals, our DFT code's and VASP's mean charges of an element differed by 0.01 e in the median, and by about 0.3 e at most, in perchlorates, where our DFT code's match a calculation with all the electrons."}, "notes": ["Sites are numbered by element in the order of the structure's list, and are given only where an element's atoms differ by 0.05 e or more.", "A Bader charge is not an oxidation state: in a salt it's usually smaller, and in an alloy it also counts how the atoms share the space.", "Our own script averages the atoms' charges, and gives any maximum of the density on a bond between two like atoms of a non-metal or metalloid to those atoms.", "The remaining notes are on the crystal's structure and ground state.", "In a crystal of molecules, the gap in r²SCAN+rVV10 was typically 35 to 45% narrower than by G₀W₀ in our tests."], "values": {"mean_charges_e": {"Na": 0.89, "C": 0.11, "O": -1.25, "N": -1.21, "H": 0.26, "S": -0.29}, "charges_of_unlike_sites_e": {"C1": -0.02, "C2": 0.2, "C3": -0.03, "C4": 0.36, "C5": -0.03, "C6": -0.03, "C7": 0.34, "H1": 0.0, "H2": 0.05, "H3": 0.01, "H4": 0.59, "H5": 0.02, "H6": 0.59, "H7": 0.59, "H8": 0.59, "H9": 0.03, "H10": 0.59, "H11": 0.0, "H12": 0.62, "H13": 0.01, "H14": 0.04, "H15": 0.63, "H16": 0.59, "H17": 0.63, "H18": 0.01, "H19": 0.63, "H20": 0.0, "H21": 0.0, "H22": 0.03, "H23": 0.04, "H24": 0.07, "S1": -0.22, "S2": -0.36}, "mean_basin_volumes_Å3": {"Na": 8.3, "C": 8.7, "O": 19.9, "N": 10.7, "H": 4.6, "S": 29.6}}, "structure": {"cell": {"a": 5.836, "b": 7.58, "c": 17.011, "alpha": 93.38, "beta": 95.96, "gamma": 105.69}, "sites": [["Na", "2i", 0.0043, 0.1661, 0.0712], ["C", "2i", 0.0476, 0.264, 0.5342], ["C", "2i", 0.1847, 0.2934, 0.7209], ["C", "2i", 0.2634, 0.4455, 0.3289], ["C", "2i", 0.2937, 0.3, 0.582], ["C", "2i", 0.3959, 0.136, 0.5758], ["C", "2i", 0.407, 0.7061, 0.6362], ["C", "2i", 0.4846, 0.5628, 0.6829], ["O", "2i", 0.2188, 0.473, 0.1171], ["O", "2i", 0.2226, 0.1461, 0.9644], ["O", "2i", 0.2439, 0.8418, 0.8224], ["O", "2i", 0.2678, 0.02, 0.1414], ["O", "2i", 0.2833, 0.7674, 0.0217], ["N", "2i", 0.3085, 0.3791, 0.6652], ["H", "2i", -0.0204, 0.3842, 0.5399], ["H", "2i", 0.0815, 0.8535, 0.4472], ["H", "2i", 0.0648, 0.2348, 0.4717], ["H", "2i", 0.132, 0.5326, 0.1513], ["H", "2i", 0.1384, 0.3117, 0.3078], ["H", "2i", 0.1767, 0.903, 0.7805], ["H", "2i", 0.1969, 0.2108, 0.9179], ["H", "2i", 0.1964, 0.9721, 0.1884], ["H", "2i", 0.2119, 0.5507, 0.2958], ["H", "2i", 0.2148, 0.7124, 0.8036], ["H", "2i", 0.2438, 0.473, 0.3913], ["H", "2i", 0.251, 0.6493, 0.0446], ["H", "2i", 0.2289, 0.7131, 0.6475], ["H", "2i", 0.2754, 0.0144, 0.5948], ["H", "2i", 0.2708, 0.8539, 0.0656], ["H", "2i", 0.3857, 0.5068, 0.142], ["H", "2i", 0.3981, 0.1725, 0.9743], ["H", "2i", 0.4177, 0.1078, 0.5137], ["H", "2i", 0.4409, 0.0699, 0.1581], ["H", "2i", 0.4131, 0.4107, 0.5553], ["H", "2i", 0.4035, 0.6789, 0.5721], ["H", "2i", 0.4294, 0.8361, 0.3886], ["H", "2i", 0.4664, 0.159, 0.3459], ["H", "2i", 0.4846, 0.6003, 0.7456], ["S", "2i", 0.0085, 0.9234, 0.2985], ["S", "2i", 0.2138, 0.4045, 0.8157]], "relaxed_in": "r²SCAN+rVV10", "starting_structure": "a measured one from the Crystallography Open Database"}, "ground_state": {"method": "r²SCAN+rVV10", "program": "our DFT code", "energy_above_hull_meV_per_atom": 58, "magnetic_order": "none"}, "notes_on_the_results": {"notes": ["The basins leave out 3% of the cell, where the density is under 0.001 electrons per bohr³.", "The remaining notes are on the crystal's structure and ground state.", "Its volume ends 6% smaller than in the measured structure from which it began. The calculation leaves out thermal and zero-point expansion."]}, "run_times": {"this_property": ["Our DFT code, r²SCAN+rVV10 single point with Bader charges (80 atoms, 60 k-points): 51 s on 16 vCPUs (Intel Xeon)."]}}